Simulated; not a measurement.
{"formula": "LiSr2ReN4", "space_group": "P2_1/m", "property": "band gap under pressure", "method": {"name": "r²SCAN, from cells of slightly less and more volume with the shape and atoms relaxed, at 0 K", "program": "dft", "known_error": "In our tests of r²SCAN on nine mostly stiff crystals without moments, the gap's dE/d ln V was on average 1.0 eV from the measured one and its dE/dP 7 meV per GPa, though a soft crystal's error per GPa can be many times that."}, "notes": ["The slopes leave out spin–orbit coupling, which can change them.", "The remaining notes are on the crystal's structure and ground state.", "The gap in r²SCAN is typically 20 to 30% too narrow, by our tests."], "caution": "Some of these results are doubtful; see the notes after them.", "values": {"gap_slope_with_pressure_meV_per_GPa": 1.5, "gap_slope_with_log_volume_eV": -0.12, "least_direct_gap_slope_with_log_volume_eV": -0.44, "hydrostatic_bulk_modulus_GPa": 81.8}, "structure": {"cell": {"a": 6.167, "b": 5.852, "c": 6.888, "beta": 106.51}, "sites": [["Li", "2e", 0.1904, 0.25, 0.3106], ["Sr", "2e", 0.7175, 0.25, 0.4311], ["Sr", "2e", 0.7614, 0.25, 0.9432], ["Re", "2e", 0.2168, 0.25, 0.798], ["N", "2e", 0.3817, 0.25, 0.0625], ["N", "2e", 0.3994, 0.25, 0.6283], ["N", "4f", 0.0302, 0.0054, 0.7482]], "relaxed_in": "r²SCAN", "starting_structure": "a calculated one from the Materials Project"}, "ground_state": {"method": "r²SCAN", "program": "dft", "energy_above_hull_meV_per_atom": 0, "band_gap_eV": 2.2, "band_gap_with_spin_orbit_eV": 2.21, "magnetic_order": "none"}, "notes_on_the_results": {"notes": ["With 2% less and more volume (steps of 0.02 in ln V), and the shape and atoms relaxed, the pressure changes by +1.72 and −1.55 GPa, which is a bulk modulus of 81.8 GPa. Each 1% of volume changes a by 0.24%, b by 0.35% and c by 0.41%, and the angles too.", "The r²SCAN gap changes by +2 meV when squeezed and by −3 meV when stretched, so dE/d ln V is −0.12 eV and dE/dP is 1.5 meV per GPa.", "The least direct gap changes by +8 meV when squeezed and by −9 meV when stretched, so its dE/d ln V is −0.44 eV and its dE/dP is 5.3 meV per GPa.", "A slope of under 1 eV in the volume is within the method's error, so even its sign is unsure."]}, "run_times": {"this_property": ["r²SCAN relaxation in a fixed cell, 9 runs (16 atoms, 160 k-points): from 13 s (4 steps) to 27 s (6 steps) on 16 vCPUs (AMD EPYC), summing to 3.0 min.", "r²SCAN single point with band energies, 3 runs (16 atoms): from 7 s (40 k-points, bands at 48 k-points) to 10 s (36 k-points, bands at 48 k-points) on 16 vCPUs (AMD EPYC), summing to 25 s.", "Together these used 54 vCPU-minutes."]}}